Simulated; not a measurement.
{"formula": "Zr6Co2Rh", "space_group": "Immm", "property": "relaxed structure and formation energy", "method": {"name": "r²SCAN", "program": "dft", "known_error": "On alloys and other crystals with few anions or none in our tests, it missed measured formation enthalpies by 0.05 eV per atom and volumes by 1.5% on average. Its competing phases and elements may have used any of our builds. Put on one zero, their energies agreed within 0.13 meV per atom in nine of ten, but about one magnetic run in fifty ended in another state."}, "notes": ["A learned potential took the relaxation's first steps, and DFT finished it. No distortion of lower symmetry was looked for, except any that an order of spins or orbitals brings, so the crystal may be unstable against one.", "The hull is built from a list of measured and predicted phases of these elements, in the same method. Most of those were relaxed by a learned potential and then loosely by DFT, which in a few left the potential's cell as it was.", "In our tests the cohesive energies of 22 transition metals missed by 0.4 eV per atom on average, and a compound carries its elements' errors in proportion.", "The states at the Fermi level are averaged over about 0.1 eV.", "A label such as Zr1 counts that element's sites, in the structure's order.", "The formation energy is relative to ω-Zr (lower in r²SCAN than its usual form), ferromagnetic fcc Co (lower in r²SCAN than its usual form) and fcc Rh.", "Our list of phases has no other structure of this formula, so none was compared.", "r²SCAN puts the magnetic metals Cr, Fe and Co too low in energy beside many of their compounds, so one that has been made can seem unstable, most of all where that element is among its competing phases. In our tests, the formation energies of CoSb, Co₂P, Zr₂Co, HfCo₂, FeGe, FeSi and Cr₃Si lay about 0.1 to 0.2 eV per atom above measured ones, but those of Pt's alloys with Cr or Fe (CrPt₃, FePt, FePt₃ and Fe₃Pt) lay about as far below."], "values": {"formation_energy_eV_per_atom": -0.29, "energy_above_hull_meV_per_atom": 48, "cohesive_energy_eV_per_atom": 5.74, "band_gap_eV": 0.0, "states_at_fermi_level_per_eV_per_atom": 0.77, "unenhanced_sommerfeld_coefficient_mJ_per_K2_per_mol_of_atoms": 1.81, "density_g_per_cm3": 7.44, "volume_Å3_per_atom": 19.06, "magnetic_order": "none", "dimensions_of_bonding": 3, "is_polar": false, "nearest_neighbours_Å": {"Zr–Co": 2.44, "Zr–Rh": 2.71}, "neighbours": {"Zr1": "2 Co at 2.44 and 2.95 Å, 2 Rh at 2.71 and 3.19 Å and 9 Zr at 3.17 to 3.54 Å", "Zr2": "3 Co (1 at 2.52 and 2 at 2.70 Å), 1 Rh at 2.90 Å and 10 Zr at 3.17 to 3.50 Å", "Zr3": "3 Co (2 at 2.63 and 1 at 2.94 Å), 2 Rh at 3.01 and 3.21 Å and 10 Zr at 3.23 to 3.49 Å", "Co1": "8 Zr (2 at 2.44, 4 at 2.70 and 2 at 2.94 Å), 1 Co at 2.59 Å and 1 Rh at 3.09 Å", "Co2": "8 Zr (2 at 2.52, 4 at 2.63 and 2 at 2.95 Å) and 1 Co at 2.57 Å", "Rh1": "12 Zr (4 at 2.90, 4 at 3.19 and 4 at 3.21 Å) [icosahedron]", "Rh2": "8 Zr (4 at 2.71 and 4 at 3.01 Å) and 2 Co at 3.09 Å"}, "lowest_mixture_of_other_formulas": [{"formula": "ZrCo", "space_group": "Pm-3m", "share_of_atoms": 0.444, "formation_energy_eV_per_atom": -0.318, "structure_is_from": "the Materials Project"}, {"formula": "Zr7Rh3", "space_group": "P6_3mc", "share_of_atoms": 0.37, "formation_energy_eV_per_atom": -0.532, "structure_is_from": "Alexandria"}, {"formula": "Zr", "share_of_atoms": 0.185}], "energy_above_that_mixture_meV_per_atom": 48}, "structure": {"cell": {"a": 8.322, "b": 8.772, "c": 9.397}, "sites": [["Zr", "8l", 0, 0.2982, 0.2181], ["Zr", "8m", 0.2101, 0, 0.1706], ["Zr", "8n", 0.3047, 0.3161, 0], ["Co", "4g", 0, 0.1475, 0], ["Co", "4i", 0, 0, 0.363], ["Rh", "2b", 0, 0.5, 0.5], ["Rh", "2d", 0.5, 0, 0.5]], "relaxed_in": "r²SCAN", "before_relaxation": {"source": "a calculated one from the Alexandria database", "space_group": "Immm", "cell": {"a": 8.667, "b": 8.723, "c": 9.134}, "sites": [["Zr", "8l", 0, 0.3074, 0.2401], ["Zr", "8m", 0.2, 0, 0.1729], ["Zr", "8n", 0.2878, 0.3172, 0], ["Co", "4g", 0, 0.1529, 0], ["Co", "4i", 0, 0, 0.3676], ["Rh", "2b", 0, 0.5, 0.5], ["Rh", "2d", 0.5, 0, 0.5]]}}, "notes_on_the_results": {"notes": ["No lower state came from starting with parallel or opposed spins."]}, "run_times": {"relaxation_and_ground_state": ["The learned potential PET-OMat, first guess at the structure, which DFT may not use (18 atoms): 9 s on 4 vCPUs (AMD EPYC).", "r²SCAN single point, 3 runs (18 atoms): from 19 s (96 k-points, light settings) to 32 s (108 k-points, light settings) on 4 vCPUs, summing to 81 s.", "r²SCAN single point, 9 runs: from 15 s to 56 s (both of those: 18 atoms, 108 k-points, spin-polarised, light settings) on 16 vCPUs, summing to 4.0 min.", "r²SCAN relaxation (18 atoms, 5×5×5 k-mesh, 10 steps): 33 s on 16 vCPUs (AMD EPYC).", "r²SCAN single point with band energies (18 atoms, 5×5×5 k-mesh, bands at 153 k-points): 23 s on 16 vCPUs (AMD EPYC).", "Together these used 86 vCPU-minutes."]}}